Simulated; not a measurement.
{"formula": "GeSi2As3", "space_group": "C2/m", "property": "point defect", "of": {"defect": "P on As's site", "site": ["As", "4i", 0.3344, 0, 0.3269]}, "method": {"name": "r²SCAN+rVV10 supercell at one k-point, searched from several starting structures in PBEsol, corrected for its size, and set against HSE06's band edges", "program": "VASP 6.6.1, with our DFT code for the band edges and the permittivity, and pydefect 0.10.1 for the correction"}, "notes": ["Charges from +2 to −2 were calculated, in a supercell of 48 atoms whose images lie 9.8 Å apart. There, at one mean-value k-point, away from Γ, VASP relaxed 17 defect structures with PBEsol, and then, with r²SCAN+rVV10, the best at each charge that the defect held. A relaxation stops, often at its first step in the second functional, once it is predicted to gain under 4 meV more in the first or 8 meV in the second, and that gain is counted. One that runs out of steps may have up to 50 meV left. The size correction (after Kumagai and Oba) uses a static permittivity of 8.8 to 12.5 by axis. Of three sites it is on the one that is lowest at a charge of 0, by 0.10 and 0.11 eV in PBEsol. Its other charges were started only there, and on another site its levels may differ.", "An electron that might trap itself beside it wasn't sought. Only the nearest neighbours are listed, so longer bonds may be left out."], "caution": "The crystal's structure or ground state is in some doubt; see the notes after the results.", "structure": {"cell": {"a": 16.132, "b": 3.707, "c": 9.63, "beta": 105.05}, "sites": [["Ge", "4i", 0.0682, 0, 0.0923], ["Si", "4i", 0.262, 0, 0.7066], ["Si", "4i", 0.3683, 0, 0.582], ["As", "4i", 0.0388, 0, 0.3325], ["As", "4i", 0.3344, 0, 0.3269], ["As", "4i", 0.3426, 0, 0.9507]], "relaxed_in": "r²SCAN+rVV10", "starting_structure": "a calculated one from the Open Quantum Materials Database"}, "values": {"host_band_gap_eV": 1.25, "stable_charges": [0], "transition_levels": [], "formation_energy_with_fermi_level_at_valence_band_top_eV": {"0": -0.05}, "formation_energy_with_fermi_level_in_mid_gap_eV": -0.05, "growth_for_these_energies": {"favours_the_defect": "most", "chemical_potentials_from_elements_at_0_K_eV": {"P": -0.2, "As": -0.08}, "in_equilibrium_with": ["solid GeAs from the Materials Project", "solid SiP from the Materials Project"]}}, "ground_state": {"method": "r²SCAN+rVV10", "program": "our DFT code", "energy_above_hull_meV_per_atom": 0, "magnetic_order": "none"}, "notes_on_the_results": {"notes": ["Aligned by the mean electrostatic potential, HSE06's valence-band top lies 0.15 eV below r²SCAN+rVV10's, and its conduction-band bottom 0.21 eV above r²SCAN+rVV10's, whose gap is 0.90 eV with the supercell's settings. Unless it is said below, a deep level stays put while those edges move, so its depth changes by that edge's shift.", "The defect is neutral at every Fermi level, with no level in the gap.", "At a charge of 0, it has 3 Si at 2.26 to 2.29 Å, where As had 3 Si at 2.38 Å.", "When neutral it costs about nothing, so it mixes freely with the host.", "The remaining notes are on the crystal's structure and ground state.", "At its size, the gap in r²SCAN+rVV10 is typically 20 to 40% too narrow, by our tests, and can be under half the real one."], "on_the_method": {"known_error": "This sort of defect wasn't checked systematically, but donors' levels deeper than 0.1 eV were 0.4 eV from measured ones on average, and anion vacancies' 0.6 eV; formation energies were 0.5 eV off for Schottky and Frenkel pairs, nearly all in halides, and a like calculation of neutral oxygen vacancies was 0.8 eV off."}}, "run_times": {"this_property": ["Our DFT code, r²SCAN single point, 2 runs (12 atoms): 7 s (36 k-points) and 13 s (144 k-points) on 4 vCPUs (AMD EPYC).", "Our DFT code, r²SCAN single point with band energies (12 atoms, 36 k-points, bands at 90 k-points): 5 s on 16 vCPUs (AMD EPYC).", "Our DFT code, r²SCAN single point with band energies, 2 runs (12 atoms, 36 k-points): 13 s (bands at 32 k-points) and 16 s (bands at 45 k-points) on 4 vCPUs (AMD EPYC).", "Our DFT code, HSE06 single point with band energies (12 atoms, 60 k-points, bands at 4 k-points): 2.5 min on 16 vCPUs (AMD EPYC).", "Our DFT code, r²SCAN single point with band energies (12 atoms, 81 k-points, bands at 4 k-points): 12 s on 4 vCPUs (AMD EPYC).", "Our DFT code, r²SCAN DFPT Γ-point phonons, permittivity and Born charges with their ground state (12 atoms, 96 k-points, further k-points of its own for the field's response): 1.9 min on 16 vCPUs (AMD EPYC).", "pydefect, finite-size charge corrections, 12 runs: 2 to 4 s each on 4 vCPUs (Intel Xeon), summing to 35 s.", "Its runs, timed or not, include those on the perfect crystal, and any on an element, but not those behind its hull of competing phases."]}}